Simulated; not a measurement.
{"formula": "Ca6AgIn2", "space_group": "P4_2/mnm", "property": "Bader charges", "method": {"name": "r²SCAN, with Bader's analysis of the density", "program": "our DFT code", "known_error": "In our tests on over 100 crystals, our DFT code's and VASP's mean charges of an element differed by 0.01 e in the median, and by about 0.3 e at most, in perchlorates, where our DFT code's match a calculation with all the electrons."}, "notes": ["A Bader charge is not an oxidation state: in a salt it's usually smaller, and in an alloy it also counts how the atoms share the space.", "Our own script averages the atoms' charges, and gives any maximum of the density on a bond between two like atoms of a non-metal or metalloid to those atoms.", "Electrons between the atoms, as in an electride, count as an atom's unless the density has a maximum there."], "structure": {"cell": {"a": 10.251, "c": 5.387}, "sites": [["Ca", "4f", 0.3823, 0.3823, 0], ["Ca", "8i", 0.0343, 0.3015, 0], ["Ag", "2a", 0, 0, 0], ["In", "4g", 0.2876, 0.7124, 0]], "relaxed_in": "r²SCAN", "starting_structure": "a calculated one from the Alexandria database"}, "values": {"mean_charges_e": {"Ca": 1.22, "Ag": -1.52, "In": -2.91}, "mean_basin_volumes_Å3": {"Ca": 18.5, "Ag": 37.6, "In": 67.3}}, "ground_state": {"method": "r²SCAN", "program": "our DFT code", "energy_above_hull_meV_per_atom": 15, "magnetic_order": "none"}, "run_times": {"this_property": ["Our DFT code, r²SCAN single point with Bader charges (18 atoms, 160 k-points): 18 s on 16 vCPUs (AMD EPYC)."]}}